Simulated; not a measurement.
{"material": "amorphous SiO₂/largely crystalline HfO₂ with an oxide layer of 75% Ti and 25% Tc", "family": "dipole layers between amorphous silica and largely crystalline hafnia", "design": {"dopant": "Tc", "codopant": "Ti", "share": 75}, "added_cations_1e14_per_cm2": {"Tc": 1.81, "Ti": 5.44}, "method": "Learned potentials made this structure. NEP89 quenched the two films, and PET-MAD relaxed them, and then, with every mass set to 25 u, melted the middle of the stack at 5000 K, held it at 3200 K for 4.5 ps, cooled it to 1400 K in 9 ps and then to 100 K, and relaxed it. r²SCAN at 500 eV (PAW, Γ point, dipole correction) then relaxed it for up to 12 steps, towards 0.12 eV/Å. Atoms tagged 0 stayed where the potentials put them, and those tagged 2 moved as one body. The undoped stacks' and crystalline oxides' values were calculated beforehand in the DFT code, with the same PAW files. A threshold shift is the vacuum step of a blank, which is the same stack with a layer of HfO₂, less this stack's. In trials with Tc alone, no chain of bonds joined the silica to the hafnia in 8 of 11 cells. The shift of such a cell is that of two separate faces with the oxide between them, and not of a bonded gate stack.", "check_against_measurements": "This method missed its check: for six elements, differences between mean shifts were 0.32 V off, where 0.25 was allowed and predicting no change gives 0.44. That supports a large change's direction, and not its size. The other quantities are unchecked. No measured shift was compared for Tc. Measured with Ti alone, in other stacks: about +0.25 V for 1 nm of its oxide (Maeng et al., Applied Physics Letters 96, 082905, 2010).", "limits": "There is no silicon channel, gate metal or fixed charge, and the layer was put at the interface by hand. The potentials have no explicit long-range electrostatics. PET-MAD's energies favour large dipoles more than r²SCAN's do, so it probably exaggerates differences between layers. The slab's free faces can set its gap. The melt's height is fixed by an assumed volume for each oxide, which the added thickness mostly repeats.", "note": "This is one small glass. Its step scatters from glass to glass by 0.6 to 1.2 V, depending on the layer, so only the mean of many is a prediction. A state's shares are as the DFT code divides it among the atoms, and another division would give other shares.", "zero_of_the_shifts": "The blank only adds HfO₂ to HfO₂, which should shift nothing, yet its vacuum step lies 0.26 ± 0.05 V from that of the stack with no layer, for an unknown cause. So the zero of these shifts is unsure by about that much, and those from the blank were mostly more negative than the measured ones.", "threshold_shift_of_all_cells_V": {"mean": -0.349, "standard_error": 0.079, "cells": 114, "mean_from_the_stack_with_no_layer": -0.101}, "r2SCAN": {"vacuum_step_hafnia_less_silica_eV": -1.206, "slab_gap_eV": 1.011, "highest_filled_state_shares": {"O": 0.95, "Si": 0.0, "Hf": 0.04, "Ti": 0.0, "Tc": 0.0}, "lowest_empty_state_shares": {"O": 0.48, "Si": 0.0, "Hf": 0.04, "Ti": 0.0, "Tc": 0.49}, "threshold_shift_V": 0.24, "largest_force_left_eV_per_angstrom": 0.404, "dopants": {"Tc": {"effective_coordination_number": 4.19, "oxygen_bond_angstrom": 1.742, "share_of_its_oxygens_on_Si": 0.0, "share_of_its_oxygens_on_Hf": 0.44}, "Ti": {"effective_coordination_number": 3.95, "oxygen_bond_angstrom": 1.832, "share_of_its_oxygens_on_Si": 0.57, "share_of_its_oxygens_on_Hf": 0.26}}, "Si_O_Si_bridges": 38, "oxygens_on_one_Si": 20, "O_O_bonds": 0}, "HSE06_on_that_structure": {"vacuum_step_hafnia_less_silica_eV": -1.254, "slab_gap_eV": 1.863}, "structure_from_the_learned_potentials": {"cell_angstrom": [10.5, 10.5, 30.0], "elements": "O Si Si Si O O O Si O O O O O O O Si O O Si Si O O Si O O Si O O Si O Si O Si O Si O O O Si O O O O O Si Si O O O Si O O O O Si O O Si O O O O O Si O Si O Si Si Si O O O O Hf O O O Hf Hf O Hf O Hf Hf O O Hf O O O O Hf O O O O Hf Hf O O O Hf O O Hf O O O O Hf O Hf Hf O O Hf Hf Hf O O O O O O O O O Hf O O Hf Hf Hf Hf O O O O Hf O O O O O Ti Ti O O O O O O O O Tc Ti O Ti O O Tc O O O O Ti O O Ti O", "tags": "000101011001010100111011011100010111100000010000100101010111101011000101121212111112222212121112122222221121222112121211212212111121221211222111111111111111111111111111111", "positions_angstrom": [[7.743, 0.365, 5.706], [9.655, 6.299, 8.325], [7.18, 1.645, 6.581], [9.92, 7.242, 11.146], [1.966, 5.513, 5.908], [2.819, 4.08, 9.858], [10.245, 7.582, 7.54], [1.577, 9.131, 10.321], [2.704, 9.698, 11.344], [6.762, 8.245, 5.512], [7.498, 1.3, 8.159], [0.255, 10.083, 10.454], [8.402, 5.485, 7.674], [4.898, 1.561, 15.828], [0.429, 5.288, 8.247], [2.741, 0.66, 12.074], [3.124, 0.401, 6.933], [3.268, 7.054, 7.671], [6.359, 2.173, 15.34], [3.676, 5.1, 10.83], [6.704, 9.173, 12.715], [9.973, 4.476, 5.955], [5.69, 8.369, 13.687], [5.096, 9.451, 14.778], [5.882, 6.712, 7.499], [8.704, 7.554, 17.198], [8.98, 8.431, 11.701], [7.275, 9.954, 10.234], [1.796, 0.036, 7.803], [5.55, 1.588, 6.382], [4.544, 6.226, 8.257], [2.251, 9.718, 15.929], [3.195, 3.532, 8.349], [9.208, 6.689, 9.803], [8.593, 1.984, 11.622], [2.886, 3.447, 14.19], [4.202, 1.345, 12.004], [1.057, 1.199, 8.697], [6.973, 10.341, 8.708], [4.412, 6.795, 5.372], [4.245, 4.676, 7.875], [9.366, 8.758, 5.521], [4.045, 2.17, 8.458], [4.391, 7.884, 12.858], [7.913, 9.271, 6.101], [8.308, 4.665, 6.277], [7.144, 5.593, 5.474], [2.264, 9.379, 8.848], [4.827, 4.2, 11.574], [2.872, 6.86, 6.093], [5.365, 10.351, 8.35], [4.453, 6.23, 9.889], [7.734, 9.245, 7.75], [0.951, 7.691, 10.723], [6.051, 6.814, 5.887], [9.613, 1.964, 10.345], [7.751, 3.126, 6.251], [7.886, 9.61, 11.709], [1.629, 1.607, 11.317], [5.722, 6.888, 20.302], [6.808, 5.113, 18.571], [1.903, 3.441, 7.337], [9.924, 6.038, 12.22], [0.908, 4.65, 6.814], [1.625, 8.306, 13.67], [1.474, 9.726, 14.429], [0.64, 10.018, 6.832], [0.274, 8.526, 6.34], [4.538, 0.976, 7.5], [0.503, 1.171, 10.213], [1.712, 7.989, 5.703], [4.499, 9.068, 19.693], [10.44, 9.093, 19.447], [2.191, 5.858, 22.806], [5.49, 3.813, 18.04], [10.164, 2.363, 22.6], [10.403, 10.036, 14.592], [2.192, 9.359, 22.809], [2.9, 2.441, 20.543], [6.71, 5.553, 15.566], [2.403, 7.519, 17.673], [3.847, 6.045, 20.645], [0.307, 5.121, 18.297], [3.658, 9.357, 24.206], [6.322, 0.614, 23.105], [7.437, 2.365, 22.807], [4.91, 5.863, 22.622], [6.322, 7.612, 23.105], [8.132, 7.451, 18.756], [4.953, 0.611, 24.579], [7.876, 4.897, 14.076], [7.768, 4.114, 24.623], [8.681, 9.122, 20.36], [3.994, 5.425, 18.691], [4.872, 4.839, 16.337], [7.435, 9.364, 22.81], [9.11, 4.409, 20.385], [3.658, 2.357, 24.207], [8.914, 2.362, 24.187], [10.207, 7.613, 24.554], [7.766, 0.615, 24.622], [10.163, 5.862, 22.6], [3.656, 5.857, 24.204], [4.909, 9.363, 22.623], [8.15, 7.5, 21.273], [0.194, 0.73, 19.248], [2.51, 7.607, 24.623], [1.126, 4.128, 20.905], [2.51, 4.108, 24.622], [4.953, 7.609, 24.58], [1.078, 0.608, 23.088], [7.065, 9.716, 19.242], [5.92, 8.188, 18.617], [1.078, 4.107, 23.085], [1.395, 2.517, 19.083], [2.509, 0.607, 24.628], [5.387, 0.646, 19.415], [8.914, 5.861, 24.187], [7.844, 2.382, 20.477], [6.765, 3.418, 16.3], [10.208, 4.109, 24.555], [7.565, 1.098, 15.378], [10.205, 0.612, 24.555], [4.953, 4.111, 24.581], [6.336, 7.095, 14.396], [4.91, 2.364, 22.624], [3.875, 0.696, 20.8], [1.064, 2.207, 15.796], [7.533, 5.804, 20.331], [6.671, 4.073, 21.031], [2.192, 2.356, 22.809], [8.973, 10.342, 15.905], [1.077, 7.608, 23.085], [8.913, 9.362, 24.187], [2.738, 9.502, 20.542], [7.436, 5.863, 22.808], [10.259, 7.939, 16.964], [9.486, 2.529, 18.973], [7.768, 7.612, 24.622], [6.322, 4.113, 23.106], [10.163, 9.362, 22.6], [2.311, 0.39, 13.63], [1.382, 0.651, 20.988], [2.066, 10.13, 18.705], [10.149, 0.259, 17.368], [2.908, 7.02, 13.379], [9.429, 4.69, 13.34], [6.72, 2.201, 18.836], [3.169, 6.448, 15.049], [3.626, 4.164, 21.048], [0.327, 4.649, 14.604], [5.226, 7.267, 16.978], [9.082, 0.65, 20.517], [8.307, 6.19, 16.473], [2.777, 5.776, 11.995], [0.117, 3.939, 19.434], [5.496, 2.642, 12.133], [9.279, 3.04, 12.636], [3.71, 6.242, 16.895], [8.54, 0.489, 12.268], [2.466, 7.521, 20.888], [1.671, 3.701, 15.32], [4.212, 2.377, 18.936], [5.067, 10.029, 17.534], [2.3, 4.476, 16.712], [6.067, 2.705, 13.829], [4.237, 10.366, 16.016], [7.877, 8.817, 16.555], [6.508, 0.935, 21.043], [1.273, 8.836, 17.571], [7.074, 2.394, 11.225]]}, "structure_after_r2SCAN": {"cell_angstrom": [10.5, 10.5, 30.0], "elements": "O Si Si Si O O O Si O O O O O O O Si O O Si Si O O Si O O Si O O Si O Si O Si O Si O O O Si O O O O O Si Si O O O Si O O O O Si O O Si O O O O O Si O Si O Si Si Si O O O O Hf O O O Hf Hf O Hf O Hf Hf O O Hf O O O O Hf O O O O Hf Hf O O O Hf O O Hf O O O O Hf O Hf Hf O O Hf Hf Hf O O O O O O O O O Hf O O Hf Hf Hf Hf O O O O Hf O O O O O Ti Ti O O O O O O O O Tc Ti O Ti O O Tc O O O O Ti O O Ti O", "tags": "000101011001010100111011011100010111100000010000100101010111101011000101121212111112222212121112122222221121222112121211212212111121221211222111111111111111111111111111111", "positions_angstrom": [[7.743, 0.365, 5.706], [9.655, 6.299, 8.325], [7.18, 1.645, 6.581], [9.986, 7.259, 11.146], [1.966, 5.513, 5.908], [2.823, 4.101, 9.857], [10.245, 7.582, 7.54], [1.617, 9.169, 10.335], [2.773, 9.737, 11.324], [6.762, 8.245, 5.512], [7.498, 1.3, 8.159], [0.308, 10.127, 10.505], [8.402, 5.485, 7.674], [4.974, 1.791, 15.618], [0.429, 5.288, 8.247], [2.835, 0.717, 12.009], [3.124, 0.401, 6.933], [3.268, 7.054, 7.671], [6.486, 2.315, 15.185], [3.69, 5.127, 10.821], [6.786, 9.223, 12.714], [9.973, 4.476, 5.955], [5.754, 8.474, 13.698], [5.142, 9.634, 14.697], [5.882, 6.712, 7.499], [8.89, 7.827, 17.018], [9.034, 8.447, 11.685], [7.295, 9.944, 10.223], [1.796, 0.036, 7.803], [5.55, 1.588, 6.382], [4.544, 6.226, 8.257], [2.372, 9.874, 15.884], [3.195, 3.532, 8.349], [9.261, 6.66, 9.83], [8.61, 2.017, 11.518], [3.144, 3.666, 14.089], [4.296, 1.378, 11.879], [1.057, 1.199, 8.697], [6.973, 10.341, 8.708], [4.412, 6.795, 5.372], [4.245, 4.676, 7.875], [9.366, 8.758, 5.521], [4.045, 2.17, 8.458], [4.479, 7.941, 12.859], [7.913, 9.271, 6.101], [8.308, 4.665, 6.277], [7.144, 5.593, 5.474], [2.264, 9.379, 8.848], [4.877, 4.239, 11.514], [2.872, 6.86, 6.093], [5.365, 10.351, 8.35], [4.452, 6.26, 9.88], [7.734, 9.245, 7.75], [1.008, 7.722, 10.718], [6.051, 6.814, 5.887], [9.674, 2.016, 10.29], [7.751, 3.126, 6.251], [7.946, 9.636, 11.686], [1.697, 1.657, 11.289], [5.81, 7.167, 19.812], [7.036, 5.452, 18.189], [1.903, 3.441, 7.337], [10.112, 6.082, 12.255], [0.908, 4.65, 6.814], [1.669, 8.487, 13.627], [1.576, 9.904, 14.396], [0.64, 10.018, 6.832], [0.274, 8.526, 6.34], [4.538, 0.976, 7.5], [0.552, 1.207, 10.216], [1.712, 7.989, 5.703], [4.887, 9.537, 19.549], [10.542, 9.567, 19.333], [2.621, 6.369, 22.627], [5.62, 4.156, 17.861], [10.594, 2.874, 22.421], [10.536, 10.34, 14.576], [2.622, 9.87, 22.63], [3.252, 2.802, 20.405], [7.017, 5.714, 15.542], [2.388, 7.724, 17.711], [4.048, 6.421, 20.468], [0.468, 5.547, 18.071], [4.087, 9.868, 24.028], [6.752, 1.125, 22.926], [7.867, 2.876, 22.628], [5.339, 6.374, 22.444], [6.752, 8.123, 22.926], [8.39, 7.661, 18.573], [5.382, 1.122, 24.4], [8.007, 5.028, 13.982], [8.197, 4.625, 24.444], [8.85, 9.711, 20.361], [4.09, 5.607, 18.551], [5.055, 5.234, 16.208], [7.864, 9.875, 22.631], [9.33, 4.949, 20.214], [4.087, 2.868, 24.028], [9.344, 2.873, 24.008], [10.636, 8.124, 24.375], [8.196, 1.126, 24.443], [10.592, 6.372, 22.421], [4.086, 6.368, 24.026], [5.339, 9.874, 22.444], [7.892, 8.081, 20.962], [0.448, 1.191, 19.124], [2.939, 8.118, 24.444], [1.378, 5.004, 20.666], [2.939, 4.618, 24.444], [5.382, 8.12, 24.401], [1.507, 1.118, 22.909], [7.44, 10.184, 19.013], [6.234, 8.653, 18.312], [1.507, 4.618, 22.906], [1.646, 3.045, 19.077], [2.939, 1.118, 24.449], [5.738, 1.036, 19.27], [9.344, 6.372, 24.008], [8.122, 2.885, 20.272], [6.822, 3.612, 16.11], [10.637, 4.62, 24.376], [7.674, 1.238, 15.371], [10.634, 1.123, 24.376], [5.382, 4.622, 24.402], [6.422, 7.261, 14.496], [5.34, 2.875, 22.445], [4.276, 1.126, 20.711], [1.702, 2.171, 15.851], [7.642, 6.28, 19.996], [6.917, 4.535, 20.805], [2.622, 2.867, 22.63], [9.131, 10.53, 15.934], [1.506, 8.119, 22.906], [9.343, 9.873, 24.008], [3.138, 9.95, 20.405], [7.866, 6.374, 22.629], [10.301, 8.578, 16.734], [9.772, 3.024, 18.868], [8.197, 8.123, 24.443], [6.752, 4.624, 22.927], [10.592, 9.873, 22.421], [2.468, 0.52, 13.588], [1.773, 1.117, 20.815], [2.298, 10.468, 18.595], [10.236, 0.807, 17.294], [2.93, 7.158, 13.313], [9.559, 4.69, 13.291], [6.978, 2.634, 18.676], [3.156, 6.659, 14.997], [3.812, 4.57, 20.995], [0.409, 4.361, 14.593], [5.087, 7.726, 16.974], [9.409, 1.182, 20.454], [8.714, 6.471, 16.224], [2.822, 5.829, 11.993], [0.36, 4.48, 19.34], [5.584, 2.675, 11.99], [9.24, 3.101, 12.536], [3.789, 6.509, 16.802], [8.589, 0.538, 12.199], [2.764, 7.997, 20.737], [1.951, 3.722, 15.268], [4.448, 2.686, 18.762], [5.347, 10.431, 17.378], [2.454, 4.678, 16.596], [6.288, 2.735, 13.632], [4.344, 10.612, 15.918], [7.832, 9.005, 16.541], [6.905, 1.347, 20.873], [1.444, 9.14, 17.557], [7.117, 2.398, 11.024]]}, "run_times": ["melt and quench of 2 cells with the learned potential PET-MAD, 64 runs (171 atoms): 2,274 to 5,690 s each on 4 vCPUs (AMD EPYC, Intel Xeon).", "r²SCAN relaxation, 128 runs (171 atoms): 137 to 883 s each on 16 vCPUs (AMD EPYC, Intel Xeon).", "HSE06 single point, 3 runs (171 atoms): 1,009 to 1,162 s each on 16 vCPUs (AMD EPYC)."]}